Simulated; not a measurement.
{"formula": "Ba4Zn2Ga", "space_group": "R-3m", "property": "electric field gradients and quadrupole couplings", "method": {"name": "r²SCAN", "program": "dft", "known_error": "These runs use the DFT code's usual PAW data, as the ground state did."}, "notes": ["The gradients are for atoms at rest. Vzz is the tensor's principal value of largest size. A coupling is the size of eQVzz/h, for the isotope's tabulated quadrupole moment Q (Stone, IAEA, INDC(NDS)-0833, 2021). A site's number counts its element's sites in the structure's order.", "The gradients are those of the magnetic state, whose order, uneven filling of the orbitals or slight distortion can give a site a gradient or an asymmetry that the structure's symmetry forbids. Where it makes a site's atoms differ, the largest is given. An NQR line leaves out the hyperfine field of that order, which would split it."], "caution": "Some of these results are doubtful; see the notes after them.", "structure": {"cell": {"a": 5.79, "c": 28.268}, "sites": [["Ba", "6c", 0, 0, 0.1218], ["Ba", "6c", 0, 0, 0.3728], ["Zn", "6c", 0, 0, 0.2506], ["Ga", "3a", 0, 0, 0]], "relaxed_in": "r²SCAN", "starting_structure": "a calculated one from the Alexandria database"}, "values": {"sites": {"Ba1": {"Vzz_1e21_V_per_m2": -5.65, "asymmetry": 0.0, "isotope": "137Ba", "quadrupole_coupling_size_MHz": 32.2, "highest_NQR_line_MHz": 16.1}, "Ba2": {"Vzz_1e21_V_per_m2": 6.76, "asymmetry": 0.0, "isotope": "137Ba", "quadrupole_coupling_size_MHz": 38.6, "highest_NQR_line_MHz": 19.3}, "Zn": {"Vzz_1e21_V_per_m2": 0.36, "asymmetry": 0.0, "isotope": "67Zn", "quadrupole_coupling_size_MHz": 1.06, "highest_NQR_line_MHz": 0.317}, "Ga": {"Vzz_1e21_V_per_m2": -0.21, "asymmetry": 0.0, "Vzz_axis": "along c (towards a neighbouring Ba)", "isotope": "69Ga", "quadrupole_coupling_size_MHz": 0.861, "highest_NQR_line_MHz": 0.431}}}, "ground_state": {"method": "r²SCAN", "program": "dft", "energy_above_hull_meV_per_atom": 65, "magnetic_order": "ferromagnetic", "kind_of_order_is_decided_in_this_method": false}, "notes_on_the_results": {"notes": ["At Ba1, Ba2 and Zn, a coarser mesh of k-points may change the gradient by up to a quarter, or by 0.04 × 10²¹ V/m² where it is small.", "The remaining notes are on the crystal's structure and ground state.", "The magnetic order is undecided, since the lowest states are too close to rank with confidence. DFT often gives a metal weak moments that the real one lacks, so this one's may not be real."]}, "run_times": {"this_property": ["r²SCAN single point with electric field gradients (7 atoms, 1,372 k-points, spin-polarised): 42 s on 16 vCPUs (Intel Xeon).", "r²SCAN single point with electric field gradients on a coarser k-mesh as a check (7 atoms, 864 k-points, spin-polarised): 4.3 min on 4 vCPUs (Intel Xeon).", "Together these used 28 vCPU-minutes."]}}